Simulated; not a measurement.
{"property": "capture of carriers at a defect's level", "host": "crystalline InGaZnO₄, with Ga and Zn ordered in rows", "formula": "InGaZnO4", "space_group": "P2/m", "defect": "Mg on a site of Zn next to N on a site of O", "symbol": "Mg_Zn–N_O", "level": "(0/-1)", "lies_on": "site 3 of O's 4 kinds (2 Ga and 2 Zn at a mean 2.03 Å in the crystal)", "series": ["Capture at the levels of Mg_Zn–N_O in crystalline InGaZnO₄, with Ga and Zn ordered in rows", "Capture at the (0/-1) level of Mg_Zn in crystalline InGaZnO₄, with Ga and Zn ordered in rows, alone and with a neighbouring defect", "Capture at the (0/-1) level of N_O in crystalline InGaZnO₄, with Ga and Zn ordered in rows, alone and with a neighbouring defect"], "method": "Every value is calculated by DFT, and not measured, in our plane-wave PAW DFT code. Each is under its method's name: the screened hybrid HSE06; DD-r²SCAN, which is r²SCAN with a share of 1/ε∞ = 0.247 of unscreened exact exchange; the middle-range hybrid HISS; or plain r²SCAN, whose gap is too narrow. The cell has 168 sites, on r²SCAN's lattice, with one mean-value k-point and smooth cutoffs centred on 510 eV (HSE06 and HISS) and 540 eV (DD-r²SCAN and r²SCAN). Each charge's start came from a search of many sites, shapes and spins in r²SCAN and HSE06, on an earlier build. HSE06 relaxed those starts. To find two states that a downhill path joins, one charge's structure is then given the other charge and relaxed. Each method relaxed both states at those spins, and followed each along the line through the minima, with closed shells kept unpolarised. Lower electronic states were searched for at both minima's structures, and not at the other points. The points take a looser SCF tolerance than the default, which moved a test's energy by under 0.2 meV. Where the carrier leaves its orbital on the defect, the difference of the two curves is extended as a straight line. Levels have Kumagai and Oba's correction (Phys. Rev. B 89, 195205), and count from that method's own band edges. The ions beyond the cell are added, as a second vibration that a point charge displaces, to the relaxation energies, Huang–Rhys factors, light, barriers and cross-sections. Cross-sections follow Alkauskas, Yan and Van de Walle (Phys. Rev. B 90, 075202), on each method's anharmonic curves. All take HSE06's electron–phonon coupling with the bands within 26 meV of the edge, uncorrected for the cell's charge, and a point charge's Sommerfeld factor at HSE06's harmonic mean mass. That analysis is by our own code. There is no spin–orbit coupling, dispersion term, vibrational entropy or narrowing of the gap by vibrations.", "lab_check": {"result": "This kind missed most of the marks that were set before it was compared with measurements. Only its levels passed. The figures are HSE06's, mostly for Si, Ge and GaN, and no gate oxide or silicon nitride was checked.", "levels": "Passed in HSE06 and DD-r²SCAN, and missed in the other two. 55 of 57 were found, and missed by 0.13 eV on average (10% of the gap), and by up to 0.67. DD-r²SCAN's missed by 0.13, HISS's by 0.18 and r²SCAN's by 0.28. Differences within a host missed by 0.14 eV, which is 90% of their mean size, though those over 0.2 eV had the right sign in 93% of pairs. The only three in oxides (Ga₂O₃ and ZnO) were all about 0.4 eV too shallow (34 to 71% of their depth). HSE06's gaps of GaN and AlN are 8% too narrow, and the other hybrids' 5 to 16% too wide. Oxides' gaps may be further off.", "relaxation_energies": "Missed. 20 were too large by 0.17 eV on average (53% of the measured mean), as an offset and not a factor, and the other hybrids' were larger still. In GaN about 0.07 eV of that comes from how the measured ones are defined. Changes within a host were good to 28%, and those over 0.1 eV had the right sign in 96% of pairs. Ten phonon energies were 37% too low, largely as they leave out the ions beyond the cell.", "light": "Missed. All 16 energies were too low, by 0.45 eV on average (17%; DD-r²SCAN's missed by 12% and HISS's by 11%) and by up to 1.3 in ZnO, though changes over 0.2 eV within a host all had the right sign. Ten widths in GaN were within 11% on average, but their order was unreliable.", "cross_sections": "Missed badly. 30 of 44 got a value. The 16 that release under three times their relaxation energy were off by a median factor of 10, and by up to 10⁵. The other 14 were off by a median factor of about 6,000, and by up to 10¹⁰ or more, nearly all too low, as were all 7 at attractive centres.", "barriers": "Missed. The cross-sections' own had a value for only 11, which missed by 0.02 eV on average, or as much as their size. Of the 16 classical barriers on the curves, 8 were under 0.1 eV, and the rest were 0.12 to 2.3 eV. So a high barrier or a small cross-section here doesn't show that the real capture is slow."}, "known_error": "A random sample, of 69 levels of 25 defects, was repeated in HSE06 in a cell about twice as large, at one k-point. In gaps over 2 eV the levels moved by 0.3% of the gap on average, the relaxation energies by 1.5% of their mean and the barriers by 5% of theirs. In narrower gaps those were 1.3%, 7% and 27%, the last mostly in a few cases. Cross-sections typically moved under twofold, but at worst by over 10⁵ (in Ge). By the later, fuller set of those repeats, about one in nine distances between the minima, and one in seven Huang–Rhys factors, moved by 10% or more. Searching 26 crossings in all coordinates changed their barriers by about 20% of their mean, and lowered 5 by over 0.1 eV. In a small cell, VASP's HSE06 repeated 172 sums of the two relaxation energies to 0.3% of their mean in the wider gaps, and to 0.5% in the narrower. In one more it ended in another electronic state, and was 55% higher. A barrier that rests on an extended curve is rough. Searching 61 defects again, with three times the random moves, found a lower state at 7 of their 183 stable charges (4%).", "definitions": "Q is the mass-weighted distance along the straight line from the higher charge's minimum (x = 0) to the lower's (x = 1). A charge's relaxation energy is its energy at the other's structure above its own minimum. Its phonon energy is from the cell's curvature along Q about that minimum, and its Huang–Rhys factor counts the phonons in its relaxation. A barrier on the curves is the least classical energy at which the two states meet, with the carrier at its band's edge. Tunnelling or a crossing off the line can make a real activation energy far lower, and a repulsive centre's field adds to it. Marcus's is (released − λ)²/4λ, for the mean relaxation energy λ, where the two are within twofold. A capture is inverted if it releases more than the final charge's relaxation energy. Light's energies are vertical ones, between the level and that band's edge. They're given where they lie in the gap and both charges keep the carrier on the defect, and don't show that it glows. A width is at half height, for a Gaussian. It takes one vibration along the line for all those in the cell, and so is narrower than they would give wherever soft and stiff ones both take part. A cross-section is for direct capture by many phonons alone, into one final structure, and is the coefficient over √(3kT/m), with the density-of-states mass. It leaves out capture through excited or hydrogen-like states, other vibrations, Auger capture and light, so a real one can be far larger. The carrier is taken to be in its band, though many oxides trap holes by themselves. A host's atom between the sites, with an empty site beside it, has sometimes just swung aside by about 1 Å, with its bonds whole. A small v is a vacancy.", "band_gap_eV": {"HSE06": 3.02, "DD-r²SCAN": 4.08, "HISS": 4.04, "r²SCAN": 1.79}, "level_above_valence_band_eV": {"HSE06": 2.06, "DD-r²SCAN": 2.78, "HISS": 2.71, "r²SCAN": 1.2}, "distance_between_the_minima_u½Å": {"HSE06": 3.08, "DD-r²SCAN": 3.15, "HISS": 3.17, "r²SCAN": 2.98}, "longest_move_of_an_atom_Å": {"HSE06": 0.21, "DD-r²SCAN": 0.22, "HISS": 0.21, "r²SCAN": 0.2}, "part_of_each_relaxation_energy_from_ions_beyond_the_cell_eV": 0.26, "states": [{"charge": 0, "net_spin_μB": 1, "structure_in_HSE06": "One Mg lies on a 5-fold site of Zn, with 4 O at 1.94 to 1.98 Å and 1 N at 2.51 Å. One N lies on a 4-fold site of O, with 2 Ga at 1.92 Å, 1 Zn at 1.98 Å and 1 Mg at 2.51 Å. Those two atoms are 2.51 Å apart.", "relaxation_energy_eV": {"HSE06": 1.17, "DD-r²SCAN": 1.27, "HISS": 1.33, "r²SCAN": 0.95}, "phonon_energy_meV": {"HSE06": 29, "DD-r²SCAN": 30, "HISS": 31, "r²SCAN": 28}, "Huang_Rhys_factor": {"HSE06": 35.0, "DD-r²SCAN": 37.0, "HISS": 39.0, "r²SCAN": 29.0}}, {"charge": -1, "net_spin_μB": 0, "structure_in_HSE06": "One Mg lies on a 5-fold site of Zn, with 4 O at 1.97 to 2.05 Å and 1 N at 2.13 Å. One N lies on a 4-fold site of O, with 2 Ga at 1.86 Å, 1 Zn at 1.93 Å and 1 Mg at 2.13 Å. Those two atoms are 2.13 Å apart.", "relaxation_energy_eV": {"HSE06": 1.21, "DD-r²SCAN": 1.28, "HISS": 1.34, "r²SCAN": 1.07}, "phonon_energy_meV": {"HSE06": 31, "DD-r²SCAN": 31, "HISS": 32, "r²SCAN": 30}, "Huang_Rhys_factor": {"HSE06": 34.0, "DD-r²SCAN": 36.0, "HISS": 38.0, "r²SCAN": 31.0}}], "electron_capture": {"reaction": "Mg_Zn–N_O(0) + e⁻ → Mg_Zn–N_O(-1)", "centre": "neutral", "energy_released_eV": {"HSE06": 0.96, "DD-r²SCAN": 1.3, "HISS": 1.33, "r²SCAN": 0.59}, "barrier_on_the_curves_eV": {"HSE06": 0.01, "DD-r²SCAN": 0.0, "HISS": 0.0, "r²SCAN": 0.06}, "Marcus's_barrier_eV": {"HSE06": 0.01, "DD-r²SCAN": 0.0, "HISS": 0.0, "r²SCAN": 0.04}, "absorbed_light_that_frees_the_carrier_eV": {"HSE06": 2.12, "DD-r²SCAN": 2.57, "HISS": 2.66, "r²SCAN": 1.55}, "direct_multiphonon_cross_section_at_300_K_cm²": {"HSE06": 1.7e-15, "DD-r²SCAN": 3.2e-15, "HISS": 3.2e-15, "r²SCAN": 3.1e-16}, "its_range_among_the_hybrids_in_decades": 0.3, "in_HSE06": {"coupling_eV_per_u½Å": 0.016, "coupling_taken_at": "Mg_Zn–N_O(-1)", "Sommerfeld_factor_at_300_K": 1.0, "coefficient_at_300_K_cm³_per_s": 3.9e-08, "cross_section_cm²": {"150 K": 2.5e-15, "450 K": 1.3e-15}, "its_activation_energy_near_300_K_eV": -0.02}}, "hole_capture": {"reaction": "Mg_Zn–N_O(-1) + h⁺ → Mg_Zn–N_O(0)", "centre": "attractive", "energy_released_eV": {"HSE06": 2.06, "DD-r²SCAN": 2.78, "HISS": 2.71, "r²SCAN": 1.2}, "barrier_rests_on_an_extended_curve_in": "DD-r²SCAN and r²SCAN", "barrier_on_the_curves_eV": {"r²SCAN": 0.02}, "Marcus's_barrier_eV": {"HSE06": 0.16, "DD-r²SCAN": 0.44, "HISS": 0.36, "r²SCAN": 0.01}, "emitted_light_eV": {"HSE06": 0.9, "DD-r²SCAN": 1.51, "HISS": 1.38, "r²SCAN": 0.25}, "its_width_at_0_K_eV": {"HSE06": 0.47, "DD-r²SCAN": 0.5, "HISS": 0.51}, "absorbed_light_that_frees_the_carrier_eV": {"DD-r²SCAN": 4.07}, "doubts_on_the_cross_section": "With the coupling at Mg_Zn–N_O(-1) instead, HSE06 gives 5.6e-17 cm². An attractive centre often captures much faster through its hydrogen-like states. A value over 2.1e-14 cm² passes what s-wave scattering allows at 300 K, so it only shows that the capture is very fast.", "direct_multiphonon_cross_section_at_300_K_cm²": {"HSE06": 2.3e-15, "DD-r²SCAN": 5.3e-19, "HISS": 1.1e-17, "r²SCAN": 5.1e-13}, "its_range_among_the_hybrids_in_decades": 3.6, "in_HSE06": {"coupling_eV_per_u½Å": 0.036, "coupling_taken_at": "Mg_Zn–N_O(0)", "Sommerfeld_factor_at_300_K": 18.0, "coefficient_at_300_K_cm³_per_s": 1.8e-08, "cross_section_cm²": {"150 K": 1.2e-15, "450 K": 4.7e-15}, "its_activation_energy_near_300_K_eV": 0.04}}, "agreement_between_methods": {"the_level_lies": {"in the gap's upper half": "HSE06, DD-r²SCAN, HISS and r²SCAN"}, "the_lower_barrier_on_the_curves_is": {"the electron's": "HSE06, DD-r²SCAN and HISS", "neither, within 0.05 eV or both too high": "r²SCAN"}, "the_electron's_capture_is": {"not inverted": "HSE06, HISS and r²SCAN", "inverted": "DD-r²SCAN"}, "the_hole's_capture_is": {"inverted": "HSE06, DD-r²SCAN, HISS and r²SCAN"}, "range_of_λ_among_the_hybrids_as_percent_of_its_mean": 11}, "atoms_in_HSE06": {"orbital_that_takes_the_carrier": "By Löwdin's projections at x = 0.5 and one k-point, which can make like atoms differ, it has 73% on N1 (mostly p), and 1% on the half of the atoms that is furthest from the defect.", "bonds_and_near_distances_that_change_most_Å_from_0_to_-1": ["Mg1–N1 2.509 → 2.132", "Ga1–O3 2.215 → 2.427", "Ga2–O2 2.212 → 2.414", "O1–Mg1 1.937 → 2.053", "Ga1–N1 1.920 → 1.857", "Ga2–N1 1.920 → 1.858"], "columns": "atom | place at x = 0, in Å from the defect's middle | move to x = 1, in Å | moments at x = 0 and 1, in μB | Bader charges likewise", "nearest_atoms": ["Mg1 | -0.04 -0.02 -1.25 | 0.02 0.01 0.18 | 0.03 0.00 | 1.74 1.74", "N1 | 0.04 0.02 1.25 | -0.01 -0.01 -0.19 | 0.75 0.00 | -1.23 -1.73", "Ga1 | 1.69 -0.95 1.41 | -0.09 0.05 0.02 | 0.02 0.00 | 1.93 1.89", "Ga2 | 0.02 1.94 1.41 | 0.00 -0.10 0.02 | 0.02 0.00 | 1.93 1.89", "O1 | -0.05 -0.03 -3.19 | -0.01 0.00 0.07 | 0.00 0.00 | -1.40 -1.36", "O2 | 0.04 1.88 -0.80 | 0.00 0.08 -0.18 | 0.03 0.00 | -1.42 -1.43", "O3 | 1.65 -0.90 -0.81 | 0.07 -0.04 -0.19 | 0.03 0.00 | -1.42 -1.43", "O4 | -1.74 -1.00 -0.95 | -0.04 -0.02 -0.08 | 0.01 0.00 | -1.43 -1.42", "Zn1 | -1.67 -0.96 1.45 | 0.06 0.04 0.01 | 0.03 0.00 | 1.31 1.28", "O5 | -1.63 -0.94 3.45 | -0.02 -0.01 0.02 | 0.02 0.00 | -1.30 -1.31"]}, "curves_in_HSE06": {"columns": "x | Q in u½Å | the cell's energy in eV above its own minimum, of Mg_Zn–N_O(0) | of Mg_Zn–N_O(-1). Brackets mark a point that the curve leaves out, as one charge's electrons are changing their state there or before it, and a dash one that wasn't obtained.", "points": ["-1.54 | -4.74 | 2.611 | (5.277)", "-1.15 | -3.54 | 1.412 | (3.906)", "-0.77 | -2.37 | 0.612 | 2.754", "-0.38 | -1.18 | 0.148 | 1.756", "0.00 | 0.00 | 0.000 | 0.952", "0.25 | 0.77 | 0.059 | 0.550", "0.50 | 1.54 | 0.233 | 0.252", "0.75 | 2.31 | 0.516 | 0.065", "1.00 | 3.08 | 0.904 | 0.000", "1.37 | 4.21 | 1.653 | 0.162", "1.70 | 5.23 | (2.472) | 0.635", "2.00 | 6.16 | – | 1.447", "2.29 | 7.04 | – | 2.661"]}, "host_crystal": {"primitive_cell_Å": ["6.6346 0.0248 0.0275", "-1.6479 2.8543 0.0000", "1.6985 0.9806 8.6074"], "supercell_matrix": [[-2, -3, 1], [0, 3, -1], [-1, -3, -1]], "nearest_image_Å": 13.2, "means_over_directions_in_r²SCAN": {"optical_permittivity": 4.05, "static_permittivity": 11.9, "mean_longitudinal_optical_phonon_meV": 70}, "masses_of_one_band_and_valley_in_HSE06": {"electron": {"density_of_states": 0.25, "harmonic_mean": 0.25}, "hole": {"density_of_states": 2.1, "harmonic_mean": 1.7}}}, "notes_on_the_results": {"notes_with_values_in_HSE06_unless_they_name_another_method": ["In the search for starts this pair at 0 and -1 lay above its separated parts at every Fermi level, so there it isn't bound, and would last only while they can't move."]}, "run_times": ["HSE06 relaxation and search for lower electronic states in our DFT code, 3 runs (168 atoms): 28 to 35 s each on one H100.", "HSE06 in our DFT code: both charges' relaxations, the points of both curves, and the searches for lower electronic states (168 atoms): 208 s on one H100.", "HSE06 relaxation of the perfect supercell, and band edges in the primitive cell, in our DFT code (168 atoms): 20 s on one H200.", "HSE06 electron–phonon couplings with the band edges in our DFT code (168 atoms): 174 s on one H100.", "DD-r²SCAN in our DFT code: both charges' relaxations, the points of both curves, and the searches for lower electronic states (168 atoms): 288 s on one H100.", "DD-r²SCAN relaxation of the perfect supercell, and band edges in the primitive cell, in our DFT code (168 atoms): 27 s on one H200.", "HISS in our DFT code: both charges' relaxations, the points of both curves, and the searches for lower electronic states (168 atoms): 360 s on one H100.", "HISS relaxation of the perfect supercell, and band edges in the primitive cell, in our DFT code (168 atoms): 41 s on one H200.", "r²SCAN in our DFT code: both charges' relaxations, the points of both curves, and the searches for lower electronic states (168 atoms): 987 s on 32 vCPUs (AMD EPYC 9755).", "r²SCAN relaxation of the perfect supercell, and band edges in the primitive cell, in our DFT code (168 atoms): 18 s on 32 vCPUs (AMD EPYC)."]}